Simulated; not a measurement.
{"formula": "Sr6YSc(BO3)6", "space_group": "R-3", "property": "electric field gradients and quadrupole couplings", "method": {"name": "r²SCAN", "program": "dft", "known_error": "In our tests on 74 crystals, 83 quadrupole couplings of various elements lay typically 10% from the measured ones, and within 25% four times in five, though small ones can be far off."}, "notes": ["The gradients are for atoms at rest. Vzz is the tensor's principal value of largest size. A coupling is the size of eQVzz/h, for the isotope's tabulated quadrupole moment Q (Stone, IAEA, INDC(NDS)-0833, 2021). A site's number counts its element's sites in the structure's order.", "The remaining notes are on the crystal's structure and ground state.", "The gap in r²SCAN is typically 20 to 30% too narrow, by our tests."], "values": {"sites": {"Sr": {"Vzz_1e21_V_per_m2": -4.6, "asymmetry": 0.75, "isotope": "87Sr", "quadrupole_coupling_size_MHz": 33.9, "highest_NQR_line_MHz": 5.39}, "Y": {"Vzz_1e21_V_per_m2": -2.84, "asymmetry": 0.0}, "Sc": {"Vzz_1e21_V_per_m2": 1.71, "asymmetry": 0.0, "isotope": "45Sc", "quadrupole_coupling_size_MHz": 9.11, "highest_NQR_line_MHz": 1.95}, "B": {"Vzz_1e21_V_per_m2": 2.68, "asymmetry": 0.19, "Vzz_axis": "at 90° to its shortest bond (to O)", "isotope": "11B", "quadrupole_coupling_size_MHz": 2.63, "highest_NQR_line_MHz": 1.33}, "O1": {"Vzz_1e21_V_per_m2": -6.14, "asymmetry": 0.41, "isotope": "17O", "quadrupole_coupling_size_MHz": 3.8, "highest_NQR_line_MHz": 1.11}, "O2": {"Vzz_1e21_V_per_m2": -5.69, "asymmetry": 0.79, "isotope": "17O", "quadrupole_coupling_size_MHz": 3.52, "highest_NQR_line_MHz": 0.965}, "O3": {"Vzz_1e21_V_per_m2": -5.66, "asymmetry": 0.74, "isotope": "17O", "quadrupole_coupling_size_MHz": 3.5, "highest_NQR_line_MHz": 0.966}}}, "structure": {"cell": {"a": 12.252, "c": 9.268}, "sites": [["Sr", "18f", 0.0427, 0.4696, 0.3093], ["Y", "3a", 0, 0, 0], ["Sc", "3b", 0, 0, 0.5], ["B", "18f", 0.0574, 0.1968, 0.2385], ["O", "18f", 0.0023, 0.2627, 0.19], ["O", "18f", 0.0381, 0.8739, 0.147], ["O", "18f", 0.0498, 0.164, 0.3829]], "relaxed_in": "r²SCAN", "starting_structure": "a measured one from the Crystallography Open Database"}, "ground_state": {"method": "r²SCAN", "program": "dft", "energy_above_hull_meV_per_atom": 0, "magnetic_order": "none"}, "notes_on_the_results": {"notes": ["By Löwdin's projections, B's p orbital along the axis of Vzz holds 0.55 electrons, and the two across it 0.65 each on average. These counts move charge from anions to cations, so they compare only between sites with like neighbours, and to about 0.03 electron. So small an imbalance says little about the gradient."]}, "run_times": {"this_property": ["r²SCAN single point with electric field gradients (32 atoms, 100 k-points): 5 s on 16 vCPUs (AMD EPYC).", "r²SCAN single point (32 atoms, 100 k-points): 7 s on 16 vCPUs (AMD EPYC).", "Together these used 3.2 vCPU-minutes."]}}